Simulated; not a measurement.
{"formula": "Ti4RhC2Se", "space_group": "P-6m2", "property": "orbital make-up of the electronic states", "method": {"name": "r²SCAN, with Löwdin's projections of the states", "program": "our DFT code", "known_error": "In our tests on 61 crystals, our DFT code and VASP agreed within 0.05 eV on a centre and 1 point on a share nine times in ten, but another choice of orbitals often changes a share by 10 to 60% of itself, and typically moves a centre by 0.1 eV, or by 0.3 for an early metal's d and 0.7 for a metal's p."}, "notes": ["Our DFT code projects the states on free atoms' orbitals, made orthogonal by Löwdin's method, and our own script averages over energy, so counts and shares are approximate.", "A shell's centre is the mean energy of the middle 80% of its filled states, over all its element's atoms, and its marks are the means around their 10% and 90% points. Its count includes its share of the bonds, so a formally empty shell has one too.", "Energies are from the Fermi level, and states are counted down to −12 eV, or −17 for Ti 3d, C 2p and Se 4p. A shell may have gaps between its marks, so its centre is a mean and needn't be a level. Weight in a distant band can pull a mark far out, and the centre too.", "Densities of states are of both spins, and are converged to about 5%, except beside narrow peaks and in dips. Those at the Fermi level are averaged over about 0.1 eV, so beside a steep edge they take in its tail.", "The rest of the states lies in shells that aren't named, such as most elements' outer s, or in no orbital, as between the atoms. Most metals' empty p shells aren't projected on, so their neighbours' counts and shares take in part of that weight.", "These states are calculated without spin–orbit coupling, which would split Se 4p."], "values": {"filled_shells": {"Ti 3d": {"electrons_per_atom": 2.8, "centre_eV": -2.84, "lower_mark_eV": -7.1, "upper_mark_eV": -0.4}, "Rh 4d": {"electrons_per_atom": 8.4, "centre_eV": -2.69, "lower_mark_eV": -4.0, "upper_mark_eV": -1.1}, "C 2p": {"electrons_per_atom": 3.4, "centre_eV": -3.64, "lower_mark_eV": -5.2, "upper_mark_eV": -2.4}, "Se 4p": {"electrons_per_atom": 4.5, "centre_eV": -4.85, "lower_mark_eV": -7.1, "upper_mark_eV": -2.0}}, "states_at_the_fermi_level_per_eV_per_atom": 0.3, "mean_states_per_eV_per_atom_in_ranges_from_the_fermi_level": {"−1.5 to 0 eV": 0.43, "−0.3 to 0 eV": 0.44, "0 to 0.3 eV": 0.39, "0 to 1.5 eV": 0.59}, "shares_at_the_fermi_level_percent": {"Ti 3d": 67, "Rh 4d": 17, "C 2p": 3, "Se 4p": 1, "the rest": 12}, "states_at_the_fermi_level_per_eV_per_atom_of_its_element": {"Ti 3d": 0.4, "Rh 4d": 0.4, "C 2p": 0.036, "Se 4p": 0.029}}, "structure": {"cell": {"a": 3.14, "c": 12.207}, "sites": [["Ti", "2g", 0, 0, 0.3488], ["Ti", "2h", "1/3", "2/3", 0.1607], ["Rh", "1a", 0, 0, 0], ["C", "2i", "2/3", "1/3", 0.2553], ["Se", "1d", "1/3", "2/3", 0.5]], "relaxed_in": "r²SCAN", "starting_structure": "a calculated one from the Open Quantum Materials Database"}, "ground_state": {"method": "r²SCAN", "program": "our DFT code", "energy_above_hull_meV_per_atom": 106, "magnetic_order": "none"}, "notes_on_the_results": {"notes": ["Within 1.5 eV of the Fermi level the density of states, per eV and atom and averaged over about 0.1 eV, is highest (0.80) at +0.35 eV. Within 1.5 eV of the Fermi level it is lowest (0.27) at −1.20 eV."]}, "run_times": {"this_property": ["Our DFT code, r²SCAN single point with density of states (8 atoms, 507 k-points, 3,456-point k-mesh for the density of states): 1.9 min on 4 vCPUs (Intel Xeon)."]}}